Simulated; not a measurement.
{"formula": "CuCoGeS4", "space_group": "Imma", "property": "elastic stiffness", "method": {"name": "r²SCAN, from the stresses under strains of about 1% with the atoms relaxed, at 0 K", "program": "dft", "known_error": "In our tests of r²SCAN on semiconductors and insulators without moments, the bulk modulus was typically 6% from the measured one (167 crystals), and the shear modulus 4%, mostly too high (57)."}, "notes": ["The constants are the independent ones, in Voigt's notation, with x along a and y in the plane of a and b.", "The first three moduli are a polycrystal's, as Hill's means of Reuss's and Voigt's bounds, and they give the sound speeds and the Debye temperature. The hydrostatic bulk modulus is a single crystal's, in the limit of zero pressure. The minimum conductivity is Cahill's estimate of what vibrations alone would carry in the same solid fully disordered, at high temperature, and isn't the crystal's.", "An elastically stable crystal can still have unstable vibrations.", "The remaining notes are on the crystal's structure and ground state.", "r²SCAN puts Cu's and Ag's filled d levels too high, so such a compound's gap is typically 0.6 to 1.1 eV too narrow, and can close."], "structure": {"cell": {"a": 6.868, "b": 6.904, "c": 9.647}, "sites": [["Cu", "4e", 0, 0.25, 0.6311], ["Co", "4c", 0.25, 0.25, 0.25], ["Ge", "4a", 0, 0, 0], ["S", "8h", 0, 0.0291, 0.2451], ["S", "8i", 0.2424, 0.25, 0.0147]], "relaxed_in": "r²SCAN", "starting_structure": "a calculated one from the Alexandria database"}, "values": {"bulk_modulus_GPa": 107, "shear_modulus_GPa": 62.3, "young_modulus_GPa": 156, "poisson_ratio": 0.26, "elastically_stable": true, "elastic_constants_GPa": {"C11": 197, "C12": 48.0, "C13": 74.6, "C22": 194, "C23": 76.2, "C33": 171, "C44": 76.4, "C55": 78.5, "C66": 44.9}, "density_g_per_cm3": 4.7, "hydrostatic_bulk_modulus_GPa": 107, "bulk_modulus_bounds_GPa": [107, 107], "shear_modulus_bounds_GPa": [60.4, 64.2], "universal_anisotropy_index": 0.31, "bulk_over_shear_modulus": 1.71, "young_moduli_along_x_y_z_GPa": [163, 159, 124], "linear_compressibilities_along_x_y_z_per_TPa": [3.14, 3.17, 3.07], "longitudinal_sound_speed_km_per_s": 6.36, "transverse_sound_speed_km_per_s": 3.64, "mean_sound_speed_km_per_s": 4.05, "debye_temperature_K": 475, "minimum_lattice_thermal_conductivity_W_per_m_K": 1.2}, "ground_state": {"method": "r²SCAN", "program": "dft", "energy_above_hull_meV_per_atom": 0, "magnetic_order": "none"}, "run_times": {"this_property": ["r²SCAN relaxation in a fixed cell for the elastic constants, 7 runs (14 atoms, 6×6×6 k-mesh): from 10 s (1 step) to 30 s (4 steps) on 16 vCPUs (AMD EPYC), summing to 2.8 min."]}}